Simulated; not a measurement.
{"fragment": "SiCl4", "formula": "SiCl4", "face": "Cu(111)", "about": "Part of a network of reactions for the thermal atomic layer deposition of Cu on itself. The slab was cut from the crystal at rev-vdW-DF2's lattice (a = 3.608 Å), and is 6.2 Å thick, with its lowest 50% of atoms held. In rev-vdW-DF2's tests of this slab with Cl, CO and an adatom, a finer k-mesh than the energies' moved an energy of adsorption by up to 0.02 eV (1.4%), a wider cell (where the site was the same) by 0.03 eV (2.2%), and more held layers by 0.04 eV (3.0%), where the percentages are of those energies' mean size.", "method": "Plane-wave PAW DFT. rev-vdW-DF2 made the structures and vibrations, from starts that learned potentials proposed, and r²SCAN+rVV10, optB88-vdW and RPBE are single points on those structures. optB88-vdW is close kin to rev-vdW-DF2, so their agreement shows little, and RPBE has no dispersion, so it binds large fragments too weakly. A star marks what is adsorbed. Each fragment is alone in its cell on a clean face, where a film that grows is crowded and rough. Energies are electronic, with no zero-point energy unless they say so. The slab is Cu64, with its lowest 32 atoms held, in a cell of 0.90 nm² by 25 Å, with a dipole correction. Its k-mesh is 2×2 shifted for structures and 4×4 shifted for energies, which are extrapolated from a Gaussian smearing of 0.2 eV. Each energy had a search for lower electronic states. rev-vdW-DF2's also tested for a magnet, and the other methods have spin only where it found one. Free molecules and solids were relaxed in rev-vdW-DF2 too, in cells and meshes of their own, and each method has one cutoff for them and the slab. Atoms count as bonded within 1.22 times the sum of their covalent radii plus 0.1 Å, and hollows of different stacking aren't told apart. Wavenumbers are with the slab held still, so by the reduced mass the stretch of a bond to one of its atoms is too low, by up to about half where that atom is much the lighter.", "search": "The learned potential PET-MAD relaxed 112 starts, which were made by bringing the free molecule down onto the face, so a form that lies behind a barrier isn't among them. It then tried 96 changes to the lowest. Another learned potential relaxed 144 more starts. DFT relaxed 5 of the proposed structures.", "known_errors": ["Against 9 binding energies of H, O and small molecules on Ru, Rh and Ir, derived from measurements, the mean absolute error was 0.33 eV (29% of the mean size) in rev-vdW-DF2, 0.49 (43%) in r²SCAN+rVV10, 0.33 (29%) in optB88-vdW and 0.29 (25%) in RPBE. In rev-vdW-DF2, all of them were too strong. RPBE's error is mostly that of NH₃ and two alkanes, which it binds too weakly or not at all. In rev-vdW-DF2, 7 differences between them of over 0.2 eV (0.61 on average) were 25% off, and 100% had the right sign. So rev-vdW-DF2 missed our pass mark (0.2 eV and 25%, with differences under 50% off and 85% right in sign). Trends between faces are barely tested. No measured case had a halogen, a precursor or a large ligand, or was on Mo or a compound.", "A random 75 early fragments were searched again, about three times as hard and from another seed. In rev-vdW-DF2 that found a state over 0.1 eV lower (3% of a mean formation energy) in 6 of them, by at most 0.8 eV. The larger ones among them had had about 50 to 65 starts on PET-MAD, where later ones have 112."], "adsorption_energy_eV": {"reaction": "SiCl4(g) → SiCl4*", "rev-vdW-DF2": -0.38, "r²SCAN+rVV10": -0.52, "optB88-vdW": -0.51, "RPBE": 0.32, "range": "0.84 eV, 194% of their mean size (0.14 eV without RPBE)", "signs": "differ, but only by RPBE's"}, "formation_energy_eV": {"reaction": "4 HCl(g) + SiH4(g) → SiCl4* + 4 H2(g)", "rev-vdW-DF2": -3.54, "r²SCAN+rVV10": -3.84, "optB88-vdW": -3.77, "RPBE": -2.43, "range": "1.41 eV, 42% of their mean size (0.30 eV without RPBE)", "signs": "agree"}, "desorption": {"about": "Whole, by detailed balance with an ideal gas, assuming that every collision sticks with no barrier, on 15 sites a nm². It may react sooner. The adsorbate's atoms vibrate harmonically on a rigid slab, with imaginary modes and those under 50 cm⁻¹ raised to that, which understates the entropy of what is loosely bound.", "°C": [200, 300, 400], "rev-vdW-DF2_zero_point_change_on_adsorbing_eV": 0.02, "free_energy_of_adsorption_at_10_Pa_eV": {"rev-vdW-DF2": [0.79, 1.02, 1.24], "r²SCAN+rVV10": [0.65, 0.88, 1.11], "optB88-vdW": [0.66, 0.89, 1.12]}, "log10_rate_constant_per_s": {"rev-vdW-DF2": [12.2, 12.7, 13.0], "r²SCAN+rVV10": [10.7, 11.5, 12.0], "optB88-vdW": [10.8, 11.6, 12.1], "range": [1.5, 1.2, 1.0]}, "unbound_at_this_structure_or_too_weakly_bound_for_a_rate_in": ["RPBE"]}, "in_rev-vdW-DF2": {"bonded": "no bond to the slab", "bonds_to_the_slab_Å": "none, and the nearest contact is 3.32 Å", "own_bonds_Å": {"Cl1–Si2": 2.04, "Si2–Cl3": 2.04, "Si2–Cl4": 2.03, "Si2–Cl5": 2.04}, "bader_charge_e": -0.04, "bader_charges_e": {"Cl1": -0.73, "Si2": 2.86, "Cl3": -0.73, "Cl4": -0.71, "Cl5": -0.73}, "work_function_eV": {"clean": 5.02, "with_it": 4.68}, "largest_move_of_a_slab_atom_Å": 0.02, "wavenumbers_cm-1": "11 12 13 26 27 33 138 138 202 205 205 392 571 572 594", "structure_Å": "Cl1 0.00 0.00 3.30; Si2 -1.67 -0.95 3.98; Cl3 -1.68 -2.87 3.29; Cl4 -1.67 -0.96 6.01; Cl5 -3.33 0.02 3.30"}, "run_times": ["a search for a fragment's poses with the learned potential PET-MAD (69 atoms): 508 s on 16 vCPUs (Intel Xeon).", "relaxations with a learned potential, and not DFT (69 atoms): 17 s on one shared H100.", "rev-vdW-DF2 relaxation of a slab, 6 runs (64 to 69 atoms): 33 to 379 s each on 16 vCPUs (AMD EPYC, Intel Xeon).", "rev-vdW-DF2 single point on a slab, with a search for lower electronic states, 3 runs (64 to 69 atoms): 22 to 597 s each on 16 vCPUs (AMD EPYC, Intel Xeon).", "r²SCAN+rVV10 single point on a slab, with a search for lower electronic states, 2 runs (64 to 69 atoms): 210 to 509 s each on 16 vCPUs (AMD EPYC, Intel Xeon).", "optB88-vdW single point on a slab, with a search for lower electronic states, 2 runs (64 to 69 atoms): 54 to 73 s each on 16 vCPUs (AMD EPYC, Intel Xeon).", "RPBE single point on a slab, with a search for lower electronic states, 2 runs (64 to 69 atoms): 50 to 53 s each on 16 vCPUs (AMD EPYC).", "rev-vdW-DF2 force constants of an adsorbate by finite differences in the DFT code (69 atoms): 407 s on 16 vCPUs (AMD EPYC)."]}